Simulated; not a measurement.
{"formula": "Zr3SnC2", "space_group": "P6_3/mmc", "property": "optical response and colour of a metal", "method": {"name": "r²SCAN", "program": "dft", "known_error": "In our tests on 21 metals, its reflectance near 633 nm missed the measured one by 4 percentage points in the median, but by 19 to 28 in copper, TiN and AuAl₂, and in an earlier test by 38 in VN."}, "notes": ["The spectrum is that of independent particles, without local fields or spin–orbit coupling. The free electrons' damping isn't calculated, but taken as 0.1 eV. The transitions between bands are smeared by 0.1 eV, and their lifetimes, which would smooth peaks and dips, are left out.", "A reflectance is a flat surface's at normal incidence, and the colour is that of its mirror reflection in daylight. They and ε are means over polarisations. The film is free-standing and has that mean ε, and the sunlight is AM1.5G. The sphere is far smaller than the wavelength, and a value for a range is a mean over photon energy.", "The lowest plasmon is taken as the first energy at which ε₁ rises through zero with an ε₂ under 2, or under 5 if that zero is sharp. The strongest peak of energy loss can lie far higher. Over 8 eV ε₁ often grazes zero, so the plasmon can be many eV wide, and another zero could have counted. Its energy hasn't been tested against measurement."], "structure": {"cell": {"a": 3.372, "c": 20.011}, "sites": [["Zr", "2a", 0, 0, 0], ["Zr", "4f", "1/3", "2/3", 0.1284], ["Sn", "2b", 0, 0, 0.25], ["C", "4f", "1/3", "2/3", 0.57]], "relaxed_in": "r²SCAN", "starting_structure": "a calculated one from the Open Quantum Materials Database"}, "values": {"unscreened_plasma_energy_of_free_electrons_eV": 4.35, "least_unscreened_plasma_energy_over_polarisations_eV": 3.73, "polarisation_of_plasmon_and_onset": "across c", "lowest_plasmon_eV": 16.57, "interband_onset_eV": null, "reflectance_percent": {"450 nm": 45, "550 nm": 50, "633 nm": 51, "650 nm": 51}, "permittivity_at_633_nm": {"ε1": 1.8, "ε2": 18}, "interband_ε2": {"0.5 eV": 31, "0.75 eV": 25, "1 eV": 24, "1.25 eV": 24, "1.5 eV": 24, "2 eV": 18, "3 eV": 14, "5 eV": 10}, "colour_CIELAB": {"L*": 76, "a*": 0, "b*": 4, "C*": 4}, "sunlight_absorbed_by_an_opaque_piece_percent": 47, "daylight_through_a_10_nm_film_percent": 27, "width_of_hyperbolic_range_eV": 0.0, "absorption_of_a_small_sphere_in_water_um2_per_um3": {"400 to 700 nm": 15, "700 to 1350 nm": 5.5}, "mean_interband_ε2_from_800_to_2500_nm": 25}, "ground_state": {"method": "r²SCAN", "program": "dft", "energy_above_hull_meV_per_atom": 0, "magnetic_order": "none"}, "notes_on_the_results": {"notes": ["The free electrons' plasma energy is 4.35 eV (4.6 across c and 3.7 along c). The plasmon is given for light polarised across c, where the crystal conducts best. That polarisation's ε₁ first rises through zero at 1.00 eV, but with an ε₂ of 28 that is too damped to count as a plasmon. The lowest zero that is sharp, or has little loss, is the plasmon at 16.57 eV.", "Up to 8 eV, the mean ε₂ of the transitions between bands has a local peak of 34 at 0.6 eV. For light polarised across c, the ε₂ of the transitions between bands is already over 1 at 0.3 eV, the lowest energy that is looked at, so no onset is given. A clear window, in which it stays under 1 just above the plasmon, is looked for only where the plasmon lies under 5 eV.", "At 633 nm, by axis, ε is −1.2 + 20i across c and 7.9 + 15i along c. Depending on the polarisation, it reflects 55% across c and 43% along c, a contrast of 12 points.", "The absorption of a small sphere of it in water has no strong, clear peak between 0.5 and 5 eV, but rises to 51 μm² per μm³ by 5 eV. The sphere's plasmon needs ε₁ near −3.5 and a small ε₂.", "From 3.88 eV to 5.05 eV, ε₁ is negative for one polarisation and positive for another, and that is the widest of several such stretches. But to count as hyperbolic it has to be larger in size than ε₂ in both, and no such range is 0.05 eV wide. Within that stretch it comes nearest at 4.24 eV, where ε is −2.3 + 10i across c and 4.8 + 9.3i along c."]}, "run_times": {"this_property": ["r²SCAN single point with independent-particle optics (12 atoms, 507 k-points, 149 bands, k·p interpolation between the k-points): 2.0 min on 4 vCPUs (AMD EPYC)."]}}